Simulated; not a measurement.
{"formula": "LiH6I", "space_group": "Immm", "property": "refractive index and optical absorption", "method": {"name": "r²SCAN+rVV10 by independent particles, moved to HSE06's gap, without excitons, local fields, phonons or spin–orbit coupling", "program": "dft", "known_error": "In our tests on 54 crystals with direct gaps over 1.2 eV, it missed the refractive index measured below the gap by 3% on average, while Abbe numbers were about a quarter too high, and absorption near the edge was often only half the measured."}, "notes": ["Local fields would lower the index and the absorption most for light polarised perpendicular to its layers. In our tests on four layered semiconductors, that index less the one within the layers was 0.2 to 0.6 too high, so a large birefringence may be half the real one, and a small one many times too small or of the wrong sign. If p, d or f levels of I form a band edge, spin–orbit coupling mixes them, which can shrink the spread between polarisations.", "The onsets rest on HSE06's gap, which is too narrow in such halides, and leave out excitons, which lower a real edge and so take back part of that error. In our tests on five, that gap lay from 1.5 eV under the measured edge of absorption to 0.3 above it.", "Coordinates of k are in the reciprocal axes of the conventional cell.", "The remaining notes are on the crystal's structure and ground state.", "The gap in r²SCAN+rVV10 is typically 20 to 30% too narrow, by our tests.", "With spin–orbit coupling a gap in r²SCAN+rVV10 is usually too narrow, so it needn't be nearer the real one than the gap without."], "caution": "Some of these results are doubtful; see the notes after them.", "structure": {"cell": {"a": 4.804, "b": 5.363, "c": 9.943}, "sites": [["Li", "2a", 0, 0, 0], ["H", "4h", 0, 0.4296, 0.5], ["H", "8l", 0, 0.07, 0.2127], ["I", "2d", 0.5, 0, 0.5]], "relaxed_in": "r²SCAN+rVV10", "starting_structure": "a calculated one from the Alexandria database"}, "values": {"refractive_index_at_long_wavelengths": 1.57, "electronic_permittivity": 2.47, "refractive_index_at_589_nm": 1.6, "refractive_index_at_589_nm_by_polarisation": {"along a": 1.54, "along b": 1.7, "along c": 1.54}, "birefringence_at_long_wavelengths": 0.149, "birefringence_at_589_nm": 0.16, "abbe_number": 29, "onset_of_direct_absorption_at_1_per_μm_eV": 5.88, "onset_above_band_gap_eV": 0.04, "onset_of_direct_absorption_at_10_per_μm_eV": 6.23, "direct_absorption_at_589_nm_per_μm": 0, "efficiency_of_an_ideal_solar_cell_0.5_μm_thick_by_direct_absorption_percent": 0.0}, "ground_state": {"method": "r²SCAN+rVV10", "program": "dft", "energy_above_hull_meV_per_atom": 70, "magnetic_order": "none"}, "notes_on_the_results": {"notes": ["Every transition is moved up by 0.57 eV, which makes the least direct gap 5.88 eV, as in HSE06. The band gap in HSE06 is 5.84 eV, and without phonons nothing is absorbed between the two.", "The transition across r²SCAN+rVV10's least direct gap, at a point near k = (0, 0.54, 0.04), is allowed: its Kane energy 2|p|²/m is 2.32 eV, as a mean over polarisations (6.9 along a, 0.00 along b and 0.00 along c).", "Some polarisation reaches 1 per μm at 5.88 eV, and at 6.18 eV all of them do, a spread of 0.31 eV. By axis, it is first reached at 5.88 eV along a, 5.98 eV along b and 6.18 eV along c.", "Up to 13 eV, the mean ε₂, smoothed by 0.1 eV, has peaks of 3.9 at 6.8 eV, 3.9 at 7.8 eV, 3.0 at 8.4 eV and 2.4 at 12.0 eV.", "Spin–orbit coupling, which is left out, narrows the least direct gap by 0.17 eV, and may move the onsets by as much."]}, "run_times": {"this_property": ["HSE06 single point with band energies (8 atoms, 48 k-points, bands at 6 k-points): 9 s on 16 vCPUs (Intel Xeon).", "r²SCAN+rVV10 single point with independent-particle optics (8 atoms, 128 k-points, 40 bands, k·p interpolation between the k-points): 25 s on 4 vCPUs (Intel Xeon).", "r²SCAN+rVV10 single point with independent-particle optics (8 atoms, 128 k-points, 1 k-point for the optics, 17 empty bands): 20 s on 4 vCPUs (Intel Xeon).", "Together these used 5.4 vCPU-minutes."]}}